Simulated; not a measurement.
{"material": "amorphous Sn₃₉Hf₂₁In₂₀Mg₂₀ oxide", "family": "amorphous oxide semiconductors", "design": {"base": "Sn", "second": "Mg", "second_percent": 20, "third": "In", "third_percent": 20, "fourth": "Hf", "fourth_percent": 21}, "nominal_atomic_percent": {"Hf": 7.78, "In": 7.41, "Mg": 7.41, "O": 62.96, "Sn": 14.44}, "method": "The learned potential PET-MAD-S 1.6 cooled 6 melts of about 100 atoms (starting temperature 3700 to 4400 K) at 81 to 97 K/ps, with its pressure corrected to DFT's, to 45% of their starting temperature, and then to 300 K in a few ps. r²SCAN+rVV10 then relaxed each glass's atoms and volume at 0 K. Springs kept the hot anions from pairing. So fast a quench leaves more disorder than a real glass has, and the composition may really crystallise or unmix. VASP then calculated the cells in r²SCAN+rVV10 at one k-point, without spin. A cell counts as relaxed if no force is over 0.15 eV/Å. A learned potential proposes how the ions follow a strain or a field, and directions in which it slides are pinned. That can leave one cell's modulus a fifth too high. The moduli are Voigt's averages, an upper bound. Neighbours are counted within 1.32 times the cation's usual distance to its three nearest anions, and their means are over the cations. The mean bond length averages each kind of bond's median. The formation energy is from the elements' crystals and molecules, whose runs had their own cutoff and k-meshes, with no correction. The electrons' responses are plain r²SCAN's. The spectrum is of independent electrons on a finer mesh, with the empty bands raised by HSE06's shift. Tauc's line is fitted where α is 30,000 to 200,000 per cm, and no gap is given where it ends well below the cells' lowest transitions. The index is at 633 nm, from ε∞ in a finite field, with that spectrum's dispersion.", "check_against_measurements": {"summary": "Against measurements on dense films and bulk glasses of oxides and oxynitrides, this method's mean error, and its root-mean-square error in a change, were: density 1% low and 5% (45 cases); Young's modulus 18% low and 21% (29 cases); index 1% high and 3% (34 cases); dielectric constant κ 3% low and 37% (76 cases); Tauc gap 13% low and 23% (31 cases, and 1 with no value). Over amorphous materials of all sorts, they were 1% high and 2% for 50 bond lengths, and 1% high and 13% for 53 coordination numbers. No formation energy or thermal conductivity was compared.", "properties": {"density": {"bar": "met", "least_change_taken_as_resolved": "12%"}, "Young's modulus": {"bar": "missed, with an error in a change of 21% (23% among films), against a bar of 11% and 64% for predicting no change", "least_change_taken_as_resolved": "26%"}, "refractive index": {"bar": "missed, with an error in a change of 4.1% among films, against a bar of 3.5% and 19% for predicting no change", "least_change_taken_as_resolved": "7%"}, "dielectric constant κ": {"bar": "missed, with an error in a change of 37% (45% among films), against a bar of 15% and 90% for predicting no change", "least_change_taken_as_resolved": "57%"}, "mean bond length": {"bar": "missed, with an error in a change of 2.7% among films, against a bar of 2% and 22% for predicting no change", "least_change_taken_as_resolved": "4%"}, "mean coordination number": {"bar": "missed, with an error in a change of 13% (15% among films), against a bar of 10% and 69% for predicting no change", "least_change_taken_as_resolved": "17%"}}}, "density_g_per_cm3": {"mean": 6.904, "standard_error": 0.049, "cells": 6}, "youngs_modulus_gpa": {"mean": 131.094, "standard_error": 3.27, "cells": 6}, "refractive_index": {"mean": 2.025, "standard_error": 0.009, "cells": 4}, "static_dielectric_constant": {"mean": 15.85, "standard_error": 0.899, "cells": 4}, "tauc_gap_ev": {"mean": 3.085, "standard_error": 0.075, "cells": 4}, "mean_coordination": {"mean": 5.801, "standard_error": 0.05, "cells": 6}, "mean_bond_length_angstrom": {"mean": 2.09, "standard_error": 0.005, "cells": 6}, "formation_energy_ev_per_atom": {"mean": -2.397, "standard_error": 0.01, "cells": 6}, "reuss_lower_bound_on_youngs_modulus_gpa": 118.985, "neighbours": {"Hf": {"O": {"number": 6.447, "median_distance_angstrom": 2.116}}, "In": {"O": {"number": 5.75, "median_distance_angstrom": 2.155}}, "Mg": {"O": {"number": 5.25, "median_distance_angstrom": 2.044}}, "O": {"Hf": {"number": 0.806, "median_distance_angstrom": 2.116}, "In": {"number": 0.673, "median_distance_angstrom": 2.155}, "Mg": {"number": 0.614, "median_distance_angstrom": 2.044}, "Sn": {"number": 1.316, "median_distance_angstrom": 2.063}}, "Sn": {"O": {"number": 5.756, "median_distance_angstrom": 2.063}}}, "spectrum": {"note": "Near and below the gap it includes the defect states that so fast a quench leaves.", "photon_energy_ev": [2.1, 2.6, 3.1, 3.6, 4.1, 4.6, 5.1, 5.6, 6.1], "epsilon_2": [0.0, 0.001, 0.027, 0.116, 0.444, 0.766, 1.075, 1.432, 1.74]}, "notes_on_the_results": {"remarks": ["HSE06's highest filled and lowest empty levels at Γ, which may be a defect's, lie 3.34, 3.30, 2.63, 2.76 eV apart in the cells. It puts the six levels on each side of the gap 1.11 eV further apart, on average, than r²SCAN does.", "Tauc's line is fitted to the cells' mean r²SCAN spectrum of independent electrons, raised by that much, where α is 30,000 to 200,000 cm⁻¹. α first reaches 10,000 cm⁻¹ at 3.65 eV and 100,000 cm⁻¹ at 4.85 eV.", "The cells' own indices are 2.030, 1.998, 2.038, 2.032, and those cells' mean density is 6.903 g/cm³."]}, "run_times": ["melt and quench on the learned potential PET-MAD-S 1.6 (with VASP's single points, to correct its pressure), 6 runs (97 to 100 atoms): 2,759 to 5,559 s each on 16 vCPUs (AMD EPYC, Intel Xeon).", "r²SCAN+rVV10 relaxation in VASP, 6 runs (97 to 100 atoms): 665 to 3,391 s each on 16 vCPUs (AMD EPYC, Intel Xeon).", "r²SCAN response to a field in VASP, 4 runs (97 to 100 atoms): 941 to 1,748 s each on 16 vCPUs (AMD EPYC, Intel Xeon).", "r²SCAN+rVV10 force constants in VASP, 4 runs (97 to 100 atoms): 879 to 1,265 s each on 16 vCPUs (AMD EPYC, Intel Xeon).", "r²SCAN+rVV10 elastic constants in VASP, 6 runs (97 to 100 atoms): 1,313 to 1,767 s each on 16 vCPUs (AMD EPYC).", "HSE06 levels in VASP, 4 runs (97 to 100 atoms): 216 to 403 s each on 16 vCPUs (AMD EPYC).", "r²SCAN optical spectrum in VASP, 4 runs (97 to 100 atoms): 1,403 to 2,082 s each on 16 vCPUs (AMD EPYC, Intel Xeon)."]}